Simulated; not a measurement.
{"formula": "BaZrO3", "space_group": "I4/mcm", "property": "Raman spectrum", "method": {"name": "harmonic modes at Γ, from force constants, Born charges and Raman tensors by perturbation theory in r²SCAN, with Placzek's formula for a powder's areas at 532 nm and 300 K, off resonance", "program": "Our DFT code, with our own scripts for the modes, their symmetries and their areas", "known_error": "In our tests on 40 insulators, half of 110 measured Raman lines were met within 1.4%, and nine in ten within 7%; the line of largest area was the one that is measured strongest in 8 of 10 crystals (whose spectra we took from memory), and no efficiency was set against a measured one."}, "notes": ["Strongest means of largest area. Widths aren't calculated, and a narrow line may stand taller.", "Only a few kinds of bond are examined in naming a mode's motion, so it may also stretch others.", "The remaining notes are on the crystal's structure and ground state.", "The gap in r²SCAN is typically 20 to 30% too narrow, by our tests."], "caution": "Some of these results are doubtful; see the notes after them.", "values": {"lines_allowed_by_symmetry": 7, "strongest_line_cm-1": 101, "strongest_line_percent_of_area": 30, "strongest_line_efficiency_1e-9_per_cm_per_sr": 1.4, "total_efficiency_1e-9_per_cm_per_sr": 4.7, "lines": [{"frequency_cm-1": 7, "symmetry": "Eg", "area_percent_of_strongest": null, "kinetic_energy_and_motion": "O 100%"}, {"frequency_cm-1": 33, "symmetry": "A1g", "area_percent_of_strongest": null, "kinetic_energy_and_motion": "O 100%"}, {"frequency_cm-1": 101, "symmetry": "Eg", "area_percent_of_strongest": 44, "kinetic_energy_and_motion": "Ba 99%"}, {"frequency_cm-1": 101, "symmetry": "B2g", "area_percent_of_strongest": 100, "kinetic_energy_and_motion": "Ba 99%"}, {"frequency_cm-1": 367, "symmetry": "Eg", "area_percent_of_strongest": 28, "kinetic_energy_and_motion": "O 99%"}, {"frequency_cm-1": 368, "symmetry": "B2g", "area_percent_of_strongest": 69, "kinetic_energy_and_motion": "O 99%"}, {"frequency_cm-1": 532, "symmetry": "B1g", "area_percent_of_strongest": 87, "kinetic_energy_and_motion": "O 100%; stretches Zr–O"}], "optical_modes_by_where_symmetry_allows_them": {"Raman": "A1g + B1g + 2B2g + 3Eg", "infrared": "3A2u + 5Eu", "neither Raman nor infrared": "A1u + 2A2g + B1u"}, "mean_electronic_permittivity": 4.48}, "measured": ["The measured highest infrared-active phonon that isn't an LO mode is 516 cm⁻¹, at room temperature, by infrared reflectivity, on a single crystal, for the crystal whose published structure has space group Pm-3m (Gim et al., arXiv:2206.14042, 2022).", "A measured frequency includes anharmonicity, which a harmonic one leaves out, and a mode that the measurement doesn't see can lie higher.", "Measured on BaZrO3 (Pm-3m): electronic permittivity 4."], "structure": {"cell": {"a": 5.946, "c": 8.412}, "sites": [["Ba", "4b", 0, 0.5, 0.25], ["Zr", "4c", 0, 0, 0], ["O", "4a", 0, 0, 0.25], ["O", "8h", 0.2429, 0.7429, 0]], "relaxed_in": "r²SCAN", "starting_structure": "a calculated one from the Materials Project"}, "ground_state": {"method": "r²SCAN", "program": "our DFT code", "energy_above_hull_meV_per_atom": 0, "magnetic_order": "none"}, "repeats": [{"of": "the Raman spectrum", "report": ["Where the record gives no value, any figure that this repeat has for it isn't a value either.", "The force constants were calculated again, by displacements in VASP with r²SCAN, on the first calculation's structure, with no atom relaxed again. The highest mode lies at 800 cm⁻¹. The line at 101 cm⁻¹ moves to 102. Both programs then gave strengths in PBEsol, VASP from the permittivity with the atoms moved along a mode, and VASP's is 1.05 times our DFT code's for the line at 102 cm⁻¹ and 0.99 times our DFT code's for the line at 533 cm⁻¹. With the new frequencies, the strongest line is then at 102 cm⁻¹, and has an efficiency of 1.49 × 10⁻⁹ per cm and steradian. VASP repeated the strengths of 2 lines alone, and any other line keeps the first calculation's, at its new frequency. Each line's motion is the first calculation's, so a different mixing of the modes of one symmetry would go unseen. A repeated strength is our DFT code's in r²SCAN, scaled by the two programs' ratio in PBEsol, so an error that our DFT code makes only in r²SCAN would go unseen.", "A value that rests on strengths which weren't repeated (here the scattering efficiency of all the Raman lines above 50 cm⁻¹, longitudinal ones aside; the share of the strongest Raman line in the spectrum's area) isn't checked by this."], "run_times": {"this_calculation": ["Our DFT code, PBEsol DFPT Raman tensors and χ⁽²⁾ with their ground state (10 atoms, 3×3×3 k-mesh, 5×5×5 k-mesh for the density and further k-points of its own for the field's response): 28 s on 16 vCPUs (AMD EPYC)."]}}], "notes_on_the_results": {"notes": ["Its lines under 50 cm⁻¹ aren't counted among the strongest, in the shares or in the efficiencies. They lie close to the laser's own line, and their areas go nearly as the inverse square of an unsure frequency. As calculated, and in percent of the strongest line above 50 cm⁻¹, those areas are 23016 at 7 and 2910 at 33 cm⁻¹.", "The line at 532 cm⁻¹ is 87% as strong as the strongest, so a small error could make them change places.", "A spectrum might not resolve the strongest and the line at 101.0 cm⁻¹. As one line, they would have an efficiency of 2.06 × 10⁻⁹ per cm and steradian, but only vibrations that symmetry makes equal count as one line here.", "In the vibration at 101 cm⁻¹, with the largest move of an atom taken as 0.1 Å, the first-order changes of length include −0.09 to +0.09 Å for Ba–O (2.93 to 3.02 Å long, and changing most at 2.93).", "The lowest frequency is too near zero to tell whether the crystal would distort, since for such a vibration a real one under 20 cm⁻¹ can't be told from an imaginary one.", "In its harmonic spectrum, by frozen waves, a mode at Γ or on the zone's boundary is too soft, beside the calculation's noise, to be sure of its frequency or that it's real."]}, "run_times": {"this_property": ["Our DFT code, r²SCAN DFPT Γ-point phonons, permittivity and Born charges with their ground state (10 atoms, 75 k-points, further k-points of its own for the field's response): 11 s on 16 vCPUs (AMD EPYC).", "Our DFT code, r²SCAN DFPT Raman tensors and χ⁽²⁾ with their ground state (10 atoms, 3×3×3 k-mesh, 5×5×5 k-mesh for the density and further k-points of its own for the field's response): 27 s on 16 vCPUs (AMD EPYC).", "Together these used 10 vCPU-minutes."]}}